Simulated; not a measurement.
{"formula": "NiCu", "space_group": "P4/mmm", "property": "magnetocrystalline anisotropy and orbital moments", "method": {"name": "r²SCAN with spin–orbit coupling, in the projected form, by second variation, summed by tetrahedra", "program": "dft", "known_error": "On 20 ferromagnetic metals in our tests, given their measured structures and orders, it had the measured easy direction for 16 and the anisotropy constant within a factor of two for 10, but another order can reverse its sign. r²SCAN has no unique form for spins that can tilt. On 60 random magnets with small cells, in the DFT code but with smearing, older PAW data and coarser k-meshes, the spin–orbit part in its multicollinear form, which we trust less, differed from the projected form's by a median of 21%, and had the other sign for 6. In the projected form, second variation came within 10% of self-consistent runs for 56 of the 58 of those that had both."}, "notes": ["The anisotropy is for 0 K, and includes the dipolar energy. We haven't tested the orbital moments against measurements."], "caution": "The crystal's structure or ground state is in some doubt; see the notes after the results.", "structure": {"cell": {"a": 2.484, "c": 3.531}, "sites": [["Ni", "1a", 0, 0, 0], ["Cu", "1d", 0.5, 0.5, 0.5]], "relaxed_in": "r²SCAN", "starting_structure": "an ordered model of a disordered alloy, made by putting other elements into a structure from the Materials Project or the Crystallography Open Database and relaxing it with the learned potential PET-OMat"}, "values": {"anisotropy_constant_MJ_per_m3": -0.37, "anisotropy_energy_meV_per_magnetic_atom": -0.051, "easy_plane_at_right_angles_to": "c", "direction_is_clear_of_the_k_point_error": true, "field_that_turns_it_out_of_the_plane_T": 4.6, "spin_magnetisation_T": 0.2, "orbital_moments_μB": {"spins along c": {"Ni": 0.034, "Cu": 0.003}, "spins along a": {"Ni": 0.036, "Cu": 0.002}}}, "ground_state": {"method": "r²SCAN", "program": "dft", "energy_above_hull_meV_per_atom": 80, "magnetic_order": "ferromagnetic"}, "notes_on_the_results": {"notes": ["Spin–orbit coupling is added to the collinear state by second variation. In r²SCAN the spin moments within atomic spheres are Ni 0.38, Cu 0.03 μB.", "The spins lie in the plane at right angles to c. Along c they cost 0.051 meV per magnetic atom more, so K = −0.373 MJ/m³, to within about 0.094 from the k-points and how they are summed.", "In meV per magnetic atom, the energy along a less that along c is made of −0.075 from spin–orbit coupling in second variation with smearing, +0.026 from removing the smearing and −0.001 from the dipolar fields between the atoms (without a sample's shape). Half the change in each element's spin–orbit energy is Ni −0.101, Cu +0.027. That splits what two elements cause together equally between them, and would add up to the first part if second order were exact.", "Orbital moments are means over a site's atoms, projected on orthogonalised (Löwdin) atomic orbitals, in second variation, and positive where parallel to the atom's spin.", "As a magnet it has no easy axis, and so no magnetic hardness.", "The dipolar part is summed over the spin density of the run without spin–orbit coupling. It leaves out each atom's field on itself, taking an atom to be all the points that lie nearest to it.", "In its projected form, r²SCAN sees the spin density only along the direction that is being tested, so a tilt of the spins away from that direction has no exchange field.", "The finest k-mesh has 46,656 points. The directions' energies are summed on it by tetrahedra, which have no smearing but converge more slowly with the k-mesh. The density, the spin and orbital moments and the elements' shares have a Gaussian smearing of 0.1 eV. The PAW data and the cutoff, of 528 eV, are the defaults of the DFT code.", "The remaining notes are on the crystal's structure and ground state.", "Another structure of this formula, one from the Materials Project in space group R-3m, lies 41 meV per atom below the crystal.", "DFT often gives a metal weak moments that the real one lacks, so this one's may not be real."]}, "run_times": {"this_property": ["r²SCAN single point (2 atoms, 1,728 k-points, spin-polarised): 7 s on 4 vCPUs (Intel Xeon).", "NumPy and SciPy, dipolar sum over the spin density: 1 s on 4 vCPUs (Intel Xeon).", "r²SCAN single point with force-theorem magnetic anisotropy, continued from the converged state, 2 runs (2 atoms, 1,728 k-points, spin-polarised): 39 s (13,824-point k-mesh for the non-self-consistent bands) and 68 s (46,656-point k-mesh for the non-self-consistent bands) on 4 vCPUs (Intel Xeon).", "Together these used 7.7 vCPU-minutes."]}}